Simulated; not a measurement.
{"material": "monolayer WS₂ on Y(10-10)", "family": "contacts to monolayer semiconductors", "design": {"channel": "WS2", "contact": "Y", "face": "(10-10)"}, "system": "monolayer WS₂ on Y(10-10)", "channel": "WS₂", "contact": "Y", "contact_structure": "hcp", "contact_face": "(10-10)", "method": "One unstrained sheet on a slab of the contact, relaxed in r²SCAN+rVV10 by our DFT code, with 0.1 eV of Gaussian smearing, from a structure that the learned potential PET-MAD had chosen and relaxed. The free sheet's HSE06 band edges, with spin–orbit shifts from r²SCAN in VASP, are placed by the electrostatic potential at the sheet's innermost atoms. The values are the cells' weighted mean.", "check_against_measurements": {"summary": "Against published spectra of 18 monolayers on clean conductors (such as those of Bruix et al.), hole barriers were 0.20 eV off (root mean square, and 0.64 at worst), and the change from one channel to another 0.13 eV off, while three monolayer transistors' electron barriers (Xing et al. and Liu et al.) were 0.16 to 0.63 eV under the calculated ones. The change from one contact to another is much less sure: in those spectra it was 0.23 eV off, no better than predicting no change (0.20), and in devices, mostly of thicker flakes that were calculated as one sheet, it was 0.34 eV off against 0.42, a gain that rests on one laboratory's series, with only 5 of 14 large calculated changes measured at half their size or more. One more measured contact gave no result, as its relaxation didn't settle. A later comparison, with one spectrum each of MoSSe, WSSe, PtTe₂, phosphorene, arsenene and PbI₂ (such as that of Sakano et al.), was worse: their hole barriers were 0.38 eV off (0.73 for phosphorene), and a change of channel 0.41 eV, against 0.73 for predicting none. Beyond those, only the dichalcogenides of Mo and W, PtSe₂, InSe and GaSe were compared. The other properties, the metallic compounds and most of the other contacts weren't.", "properties": {"electron barrier": {"bar": "missed, with an error of 0.23 eV in a change of contact in spectra, against 0.20 for predicting no change, though it met the bar in devices and, over all the spectra, for a change of channel", "least_change_taken_as_resolved": "0.45 eV"}, "hole barrier": {"bar": "missed, with an error of 0.23 eV in a change of contact in spectra, against 0.20 for predicting no change, though it met the bar in devices and, over all the spectra, for a change of channel", "least_change_taken_as_resolved": "0.45 eV"}}, "failed": {"a barrier's change between two contacts, against spectra": "an error in a change of 0.23 eV, against a bar of 0.40 and 0.20 for predicting no change, though it beat that against devices"}}, "limits": "This is an ideal, clean and static contact to an undoped sheet, unlike a metal that is evaporated straight onto one. The free sheet's edges are moved rigidly, which leaves out the contact's screening of the gap and the mixing of their states. Barriers read from transistors can be far lower. Only pure Fe, Co and Ni have spin, and no charge density wave is looked for, though a contact's free top layer can relax into one. The sheet can shift one thin slab's work function by up to about 0.3 eV.", "caution": "Some of these results are doubtful; see the notes after them.", "definitions": "The electron barrier is the sheet's conduction edge less the Fermi level, and the hole barrier the Fermi level less its valence edge. The spacing is between the two facing planes of atoms. The work of separation parts the two without letting either relax.", "free_sheet": {"structure": "2H", "lattice_A": [3.17, 3.17], "ionisation_energy_eV": 5.89, "electron_affinity_eV": 3.823}, "values": {"electron_barrier_eV": 0.632, "hole_barrier_eV": 1.434, "work_function_of_slab_underside_eV": 3.493, "vacuum_level_change_on_adding_sheet_eV": 1.008, "rigid_work_of_separation_J_per_m2": 1.871, "spacing_between_outer_planes_A": 2.005}, "cells": [{"contact_thickness": "6 planes", "contact_strains": [0.0368, -0.0316], "area_A2": 104.4, "weight": 0.5, "values": {"electron_barrier_eV": 0.64, "hole_barrier_eV": 1.426, "work_function_of_slab_underside_eV": 3.522, "vacuum_level_change_on_adding_sheet_eV": 0.987, "rigid_work_of_separation_J_per_m2": 1.868, "spacing_between_outer_planes_A": 2.003}, "largest_force_eV_per_A": 0.039, "structure_from_learned_potential": {"cell_A": [[0.0, 5.49, 0.0], [-19.017, 0.0, 0.0], [0.0, 0.0, 26.29]], "symbols": ["W", "S", "S", "W", "S", "S", "W", "S", "S", "W", "S", "S", "W", "S", "S", "W", "S", "S", "W", "S", "S", "W", "S", "S", "W", "S", "S", "W", "S", "S", "W", "S", "S", "W", "S", "S", "Y", "Y", "Y", "Y", "Y", "Y", "Y", "Y", "Y", "Y", "Y", "Y", "Y", "Y", "Y", "Y", "Y", "Y", "Y", "Y", "Y", "Y", "Y", "Y", "Y", "Y", "Y", "Y", "Y", "Y"], "positions_A": [[-16.12, -0.17, 17.379], [-16.29, 1.645, 18.96], [-15.98, 1.694, 15.794], [-17.718, 2.573, 17.233], [-17.836, 4.406, 18.773], [-17.542, 4.404, 15.593], [-12.982, -0.194, 17.691], [-13.062, 1.632, 19.258], [-12.908, 1.606, 16.049], [-14.559, 2.528, 17.573], [-14.687, 4.384, 19.118], [-14.382, 4.325, 16.016], [-9.841, -0.193, 17.688], [-9.756, 1.634, 19.256], [-9.915, 1.608, 16.048], [-11.41, 2.506, 17.734], [-11.41, 4.37, 19.29], [-11.414, 4.295, 16.186], [-6.703, -0.167, 17.375], [-6.531, 1.648, 18.958], [-6.842, 1.696, 15.792], [-8.263, 2.53, 17.57], [-8.134, 4.386, 19.114], [-8.444, 4.326, 16.012], [-3.536, -0.142, 17.1], [-3.435, 1.663, 18.673], [-3.593, 1.734, 15.485], [-5.106, 2.576, 17.232], [-4.987, 4.41, 18.771], [-5.283, 4.404, 15.591], [-0.27, -0.143, 17.101], [-0.37, 1.661, 18.673], [-0.215, 1.733, 15.484], [-1.903, 2.575, 17.069], [-1.903, 4.42, 18.6], [-1.904, 4.434, 15.471], [-0.089, -0.175, 13.666], [-3.72, -0.174, 13.666], [-7.389, -0.092, 13.856], [-11.406, 0.157, 13.892], [-15.433, -0.093, 13.854], [-17.266, 2.609, 13.34], [-1.905, 2.578, 13.316], [-5.561, 2.612, 13.329], [-9.429, 2.762, 13.175], [-13.391, 2.762, 13.177], [-17.116, 0.0, 10.897], [-1.902, 0.0, 10.897], [-5.705, 0.0, 10.897], [-9.509, 0.0, 10.897], [-13.312, 0.0, 10.897], [-15.214, 2.745, 10.057], [0.0, 2.745, 10.057], [-3.804, 2.745, 10.057], [-7.607, 2.745, 10.057], [-11.41, 2.745, 10.057], [-15.214, 0.0, 7.952], [0.0, 0.0, 7.952], [-3.804, 0.0, 7.952], [-7.607, 0.0, 7.952], [-11.41, 0.0, 7.952], [-13.312, 2.745, 7.0], [-17.116, 2.745, 7.0], [-1.902, 2.745, 7.0], [-5.705, 2.745, 7.0], [-9.509, 2.745, 7.0]]}, "structure_after_dft": {"cell_A": [[0.0, 5.49, 0.0], [-19.017, 0.0, 0.0], [0.0, 0.0, 26.29]], "symbols": ["W", "S", "S", "W", "S", "S", "W", "S", "S", "W", "S", "S", "W", "S", "S", "W", "S", "S", "W", "S", "S", "W", "S", "S", "W", "S", "S", "W", "S", "S", "W", "S", "S", "W", "S", "S", "Y", "Y", "Y", "Y", "Y", "Y", "Y", "Y", "Y", "Y", "Y", "Y", "Y", "Y", "Y", "Y", "Y", "Y", "Y", "Y", "Y", "Y", "Y", "Y", "Y", "Y", "Y", "Y", "Y", "Y"], "positions_A": [[-16.096, -0.119, 17.406], [-16.278, 1.684, 18.985], [-15.987, 1.746, 15.785], [-17.772, 2.534, 17.276], [-17.826, 4.429, 18.77], [-17.531, 4.402, 15.632], [-12.981, -0.132, 17.701], [-13.054, 1.674, 19.275], [-12.906, 1.656, 16.012], [-14.547, 2.558, 17.587], [-14.674, 4.418, 19.122], [-14.373, 4.35, 16.007], [-9.83, -0.132, 17.706], [-9.761, 1.675, 19.28], [-9.903, 1.655, 16.016], [-11.406, 2.519, 17.74], [-11.408, 4.4, 19.283], [-11.403, 4.329, 16.2], [-6.716, -0.12, 17.414], [-6.533, 1.684, 18.991], [-6.825, 1.745, 15.793], [-8.265, 2.558, 17.594], [-8.139, 4.417, 19.129], [-8.436, 4.349, 16.016], [-3.527, -0.043, 17.154], [-3.424, 1.683, 18.785], [-3.599, 1.796, 15.432], [-5.041, 2.536, 17.282], [-4.984, 4.429, 18.777], [-5.284, 4.402, 15.637], [-0.269, -0.041, 17.151], [-0.368, 1.683, 18.783], [-0.2, 1.796, 15.428], [-1.896, 2.478, 17.132], [-1.896, 4.421, 18.605], [-1.9, 4.407, 15.517], [-0.081, -0.174, 13.675], [-3.723, -0.173, 13.677], [-7.393, -0.075, 13.858], [-11.417, 0.116, 13.872], [-15.429, -0.077, 13.853], [-17.212, 2.665, 13.31], [-1.903, 2.64, 13.278], [-5.612, 2.666, 13.311], [-9.433, 2.76, 13.208], [-13.393, 2.76, 13.208], [-17.116, 0.0, 10.909], [-1.902, 0.0, 10.909], [-5.705, 0.0, 10.909], [-9.509, 0.0, 10.909], [-13.312, 0.0, 10.909], [-15.214, 2.745, 10.028], [0.0, 2.745, 10.028], [-3.804, 2.745, 10.028], [-7.607, 2.745, 10.028], [-11.41, 2.745, 10.028], [-15.214, 0.0, 7.985], [0.0, 0.0, 7.985], [-3.804, 0.0, 7.985], [-7.607, 0.0, 7.985], [-11.41, 0.0, 7.985], [-13.312, 2.745, 6.938], [-17.116, 2.745, 6.938], [-1.902, 2.745, 6.938], [-5.705, 2.745, 6.938], [-9.509, 2.745, 6.938]]}}, {"contact_thickness": "8 planes", "contact_strains": [0.0368, -0.0316], "area_A2": 104.4, "weight": 0.5, "values": {"electron_barrier_eV": 0.624, "hole_barrier_eV": 1.442, "work_function_of_slab_underside_eV": 3.464, "vacuum_level_change_on_adding_sheet_eV": 1.029, "rigid_work_of_separation_J_per_m2": 1.875, "spacing_between_outer_planes_A": 2.007}, "largest_force_eV_per_A": 0.029, "structure_from_learned_potential": {"cell_A": [[0.0, 5.49, 0.0], [-19.017, 0.0, 0.0], [0.0, 0.0, 29.508]], "symbols": ["W", "S", "S", "W", "S", "S", "W", "S", "S", "W", "S", "S", "W", "S", "S", "W", "S", "S", "W", "S", "S", "W", "S", "S", "W", "S", "S", "W", "S", "S", "W", "S", "S", "W", "S", "S", "Y", "Y", "Y", "Y", "Y", "Y", "Y", "Y", "Y", "Y", "Y", "Y", "Y", "Y", "Y", "Y", "Y", "Y", "Y", "Y", "Y", "Y", "Y", "Y", "Y", "Y", "Y", "Y", "Y", "Y", "Y", "Y", "Y", "Y", "Y", "Y", "Y", "Y", "Y", "Y"], "positions_A": [[-18.11, -0.15, 20.591], [-17.938, 1.664, 22.176], [-18.245, 1.715, 19.009], [-19.67, 2.544, 20.786], [-19.541, 4.402, 22.329], [-19.851, 4.342, 19.233], [-14.946, -0.124, 20.316], [-14.844, 1.679, 21.893], [-15.001, 1.755, 18.703], [-16.512, 2.592, 20.451], [-16.395, 4.427, 21.989], [-16.692, 4.416, 18.807], [-11.68, -0.126, 20.319], [-11.782, 1.677, 21.895], [-11.625, 1.754, 18.706], [-13.313, 2.591, 20.289], [-13.314, 4.438, 21.817], [-13.313, 4.45, 18.688], [-8.516, -0.152, 20.6], [-8.685, 1.662, 22.183], [-8.38, 1.712, 19.016], [-10.114, 2.589, 20.456], [-10.231, 4.423, 21.995], [-9.934, 4.415, 18.814], [-5.375, -0.179, 20.911], [-5.454, 1.647, 22.478], [-5.303, 1.621, 19.269], [-6.954, 2.542, 20.794], [-7.081, 4.399, 22.338], [-6.778, 4.34, 19.241], [-2.234, -0.177, 20.905], [-2.147, 1.649, 22.474], [-2.306, 1.623, 19.265], [-3.802, 2.52, 20.952], [-3.801, 4.384, 22.508], [-3.807, 4.31, 19.406], [0.211, -0.073, 17.072], [-3.799, 0.168, 17.111], [-7.816, -0.074, 17.074], [-11.493, -0.154, 16.886], [-15.132, -0.151, 16.884], [-16.986, 2.637, 16.48], [-1.832, 2.774, 16.349], [-5.772, 2.775, 16.35], [-9.639, 2.634, 16.493], [-13.313, 2.597, 16.497], [-17.116, 0.0, 14.139], [-1.902, 0.0, 14.139], [-5.705, 0.0, 14.139], [-9.509, 0.0, 14.139], [-13.312, 0.0, 14.139], [-15.214, 2.745, 13.273], [0.0, 2.745, 13.273], [-3.804, 2.745, 13.273], [-7.607, 2.745, 13.273], [-11.41, 2.745, 13.273], [-15.214, 0.0, 10.997], [0.0, 0.0, 10.997], [-3.804, 0.0, 10.997], [-7.607, 0.0, 10.997], [-11.41, 0.0, 10.997], [-13.312, 2.745, 10.033], [-17.116, 2.745, 10.033], [-1.902, 2.745, 10.033], [-5.705, 2.745, 10.033], [-9.509, 2.745, 10.033], [-13.312, 0.0, 8.007], [-17.116, 0.0, 8.007], [-1.902, 0.0, 8.007], [-5.705, 0.0, 8.007], [-9.509, 0.0, 8.007], [-11.41, 2.745, 7.0], [-15.214, 2.745, 7.0], [0.0, 2.745, 7.0], [-3.804, 2.745, 7.0], [-7.607, 2.745, 7.0]]}, "structure_after_dft": {"cell_A": [[0.0, 5.49, 0.0], [-19.017, 0.0, 0.0], [0.0, 0.0, 29.508]], "symbols": ["W", "S", "S", "W", "S", "S", "W", "S", "S", "W", "S", "S", "W", "S", "S", "W", "S", "S", "W", "S", "S", "W", "S", "S", "W", "S", "S", "W", "S", "S", "W", "S", "S", "W", "S", "S", "Y", "Y", "Y", "Y", "Y", "Y", "Y", "Y", "Y", "Y", "Y", "Y", "Y", "Y", "Y", "Y", "Y", "Y", "Y", "Y", "Y", "Y", "Y", "Y", "Y", "Y", "Y", "Y", "Y", "Y", "Y", "Y", "Y", "Y", "Y", "Y", "Y", "Y", "Y", "Y"], "positions_A": [[-18.127, -0.124, 20.61], [-17.944, 1.687, 22.184], [-18.228, 1.744, 18.997], [-19.677, 2.565, 20.79], [-19.549, 4.421, 22.326], [-19.845, 4.349, 19.206], [-14.938, -0.043, 20.354], [-14.835, 1.686, 21.988], [-15.0, 1.796, 18.647], [-16.446, 2.547, 20.483], [-16.397, 4.435, 21.979], [-16.693, 4.4, 18.828], [-11.675, -0.041, 20.351], [-11.775, 1.686, 21.987], [-11.616, 1.796, 18.644], [-13.305, 2.486, 20.341], [-13.305, 4.432, 21.81], [-13.308, 4.407, 18.712], [-8.484, -0.123, 20.603], [-8.667, 1.687, 22.178], [-8.383, 1.746, 18.989], [-10.166, 2.544, 20.479], [-10.213, 4.435, 21.973], [-9.922, 4.4, 18.824], [-5.373, -0.135, 20.894], [-5.443, 1.675, 22.467], [-5.297, 1.656, 19.212], [-6.936, 2.566, 20.783], [-7.063, 4.421, 22.32], [-6.764, 4.349, 19.198], [-2.22, -0.134, 20.899], [-2.154, 1.675, 22.472], [-2.294, 1.654, 19.214], [-3.796, 2.524, 20.934], [-3.799, 4.402, 22.476], [-3.794, 4.331, 19.387], [0.213, -0.064, 17.05], [-3.811, 0.123, 17.058], [-7.818, -0.066, 17.046], [-11.492, -0.159, 16.876], [-15.129, -0.158, 16.878], [-17.02, 2.677, 16.501], [-1.822, 2.77, 16.412], [-5.789, 2.77, 16.412], [-9.602, 2.677, 16.497], [-13.311, 2.645, 16.469], [-17.116, 0.0, 14.112], [-1.902, 0.0, 14.112], [-5.705, 0.0, 14.112], [-9.509, 0.0, 14.112], [-13.312, 0.0, 14.112], [-15.214, 2.745, 13.34], [0.0, 2.745, 13.34], [-3.804, 2.745, 13.34], [-7.607, 2.745, 13.34], [-11.41, 2.745, 13.34], [-15.214, 0.0, 11.037], [0.0, 0.0, 11.037], [-3.804, 0.0, 11.037], [-7.607, 0.0, 11.037], [-11.41, 0.0, 11.037], [-13.312, 2.745, 10.032], [-17.116, 2.745, 10.032], [-1.902, 2.745, 10.032], [-5.705, 2.745, 10.032], [-9.509, 2.745, 10.032], [-13.312, 0.0, 8.062], [-17.116, 0.0, 8.062], [-1.902, 0.0, 8.062], [-5.705, 0.0, 8.062], [-9.509, 0.0, 8.062], [-11.41, 2.745, 6.981], [-15.214, 2.745, 6.981], [0.0, 2.745, 6.981], [-3.804, 2.745, 6.981], [-7.607, 2.745, 6.981]]}}], "notes_on_the_results": {"notes": ["in the first cell, the atoms of the sheet's lowest plane lie from 1.64 to 2.41 Å over the contact's top plane, and the barriers are means over places that differ by up to 0.16 eV", "in the second cell, the atoms of the sheet's lowest plane lie from 1.66 to 2.41 Å over the contact's top plane, and the barriers are means over places that differ by up to 0.15 eV", "the sheet is chemically bound, by over 1 J/m², so mixed states may lie in its gap, and the barriers only say where the free sheet's edges would lie"]}, "run_times": ["starting structure from the learned potential PET-MAD, 2 runs (66 to 76 atoms): 57 to 66 s each on 16 vCPUs (AMD EPYC).", "r²SCAN+rVV10 relaxation in our DFT code, 2 runs (66 to 76 atoms): 616 to 644 s each on 16 vCPUs (AMD EPYC).", "r²SCAN+rVV10 single point in our DFT code (66 atoms): 210 s on 16 vCPUs (AMD EPYC).", "r²SCAN+rVV10 single points on the whole and its two parts in our DFT code, 2 runs (66 to 76 atoms): 153 to 852 s each on 16 vCPUs (AMD EPYC, Intel Xeon).", "r²SCAN+rVV10 single point in our DFT code (76 atoms): 106 s on 60 vCPUs (Intel Xeon)."]}